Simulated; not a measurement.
{"formula": "C8H9NO3", "space_group": "P2_1", "property": "spin–orbit splittings at the band edges", "method": {"name": "r²SCAN with spin–orbit coupling", "program": "dft", "known_error": "In our tests on 11 semiconductors with no atom heavier than tellurium, r²SCAN's split-off energies were typically 5% under the measured ones (in Carrier and Wei, arXiv:cond-mat/0403409), while its gaps are usually too narrow, and its spin splittings have had only one test against measurement (Sakano et al., arXiv:1205.3005)."}, "notes": ["The bands, and so the gap, were made self-consistent with spin–orbit coupling, with no atom moved.", "Coordinates of k are in the reciprocal axes of the conventional cell.", "The remaining notes are on the crystal's structure and ground state.", "In a crystal of molecules, the gap in r²SCAN+rVV10 was typically 35 to 45% narrower than by G₀W₀ in our tests."], "values": {"r²SCAN_gap_without_the_coupling_eV": 2.54, "r²SCAN_gap_with_the_coupling_eV": 2.54, "valence_top_at": "zone-boundary point k = (0.5, 0, −0.5)", "conduction_bottom_at": "near k = (0.5, 0, 0.03)", "valence_spin_splitting_meV": 0, "valence_spin_splitting_coefficient_α_eV_Å": "under 0.05", "conduction_spin_splitting_meV": 0, "conduction_spin_splitting_coefficient_α_eV_Å": "under 0.05"}, "structure": {"cell": {"a": 4.731, "b": 9.934, "c": 8.197, "beta": 101.4}, "sites": [["C", "2a", 0.0079, 0, 0.056], ["C", "2a", 0.18, 0.1867, 0.6007], ["C", "2a", 0.2172, 0.4477, 0.0654], ["C", "2a", 0.2797, 0.0479, 0.5537], ["C", "2a", 0.3488, 0.9632, 0.712], ["C", "2a", 0.39, 0.2466, 0.7422], ["C", "2a", 0.4185, 0.5268, 0.1611], ["C", "2a", 0.4276, 0.6715, 0.1475], ["H", "2a", -0.0284, 0.1732, 0.6387], ["H", "2a", 0.1018, -0.0004, 0.4681], ["H", "2a", 0.1513, 0.9654, 0.764], ["H", "2a", 0.2243, 0.3393, 0.0824], ["H", "2a", 0.3002, 0.2914, 0.419], ["H", "2a", 0.231, 0.7868, 0.6307], ["H", "2a", 0.2818, 0.7191, 0.0447], ["H", "2a", 0.3907, 0.3555, 0.7535], ["H", "2a", 0.4527, 0.0633, 0.3611], ["O", "2a", 0.1223, 0.2727, 0.4605], ["O", "2a", 0.4165, 0.8283, 0.6821], ["O", "2a", 0.4743, 0.5584, 0.5192], ["N", "2a", 0.2011, 0.0407, 0.1532]], "relaxed_in": "r²SCAN+rVV10", "starting_structure": "a measured one from the Crystallography Open Database"}, "ground_state": {"method": "r²SCAN+rVV10", "program": "dft", "energy_above_hull_meV_per_atom": 275, "magnetic_order": "none"}, "notes_on_the_results": {"notes": ["Without the coupling, neither edge is a threefold level that lies clear of the other bands, so no split-off energy is given.", "Spins at the valence edge: the band's two branches lie within 1 meV of each other. Near the zone-boundary point k = (0.5, 0, −0.5) they have no splitting that is linear in k, or one with a coefficient under 0.05 eV Å.", "Spins at the conduction edge: the band's two branches lie within 1 meV of each other. Near the zone-boundary point k = (0.5, 0, 0) they have no splitting that is linear in k, or one with a coefficient under 0.05 eV Å.", "The remaining notes are on the crystal's structure and ground state.", "Its volume ends 6% smaller than in the measured structure from which it began. The calculation leaves out thermal and zero-point expansion."]}, "run_times": {"this_property": ["r²SCAN single point (42 atoms, 24 k-points): 13 s on 4 vCPUs (AMD EPYC).", "r²SCAN single point (42 atoms, 108 k-points): 16 s on 16 vCPUs (AMD EPYC).", "r²SCAN single point with band energies, 2 runs (42 atoms, 24 k-points): 7 s (bands at 20 k-points) and 17 s (bands at 76 k-points) on 16 vCPUs (AMD EPYC).", "r²SCAN+SOC single point with band energies (42 atoms, 24 k-points, with a search for the band edges over many further k-points): 73 s on 16 vCPUs (AMD EPYC).", "Together these used 31 vCPU-minutes."]}}